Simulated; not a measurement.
{"formula": "C5H9Cl2N3", "space_group": "P2_1/c", "property": "refractive index and optical absorption", "method": {"name": "r²SCAN+rVV10 by independent particles, moved to HSE06's gap, without excitons, local fields, phonons or spin–orbit coupling", "program": "dft", "known_error": "In our tests on three crystals of molecules or rare-gas atoms the refractive index was 6 to 9% too high, partly because their relaxed cells are denser than the measured ones."}, "notes": ["Local fields, which are strong in a molecule or a molecular ion, would lower the index most along its bonds, and can halve the birefringence.", "The onsets rest on HSE06's gap, which is too narrow in such crystals, and leave out excitons, which lower a real edge and so take back much of that error, or reverse it. In our two tests, that gap lay 0.3 and 0.4 eV above the measured edge of absorption.", "The remaining notes are on the crystal's structure and ground state.", "In a crystal of molecules, the gap in r²SCAN+rVV10 was typically 35 to 45% narrower than by G₀W₀ in our tests."], "values": {"refractive_index_at_long_wavelengths": 1.77, "electronic_permittivity": 3.12, "refractive_index_at_589_nm": 1.81, "refractive_index_at_589_nm_by_polarisation": {"at 31° from a": 1.62, "along b": 1.89, "at 58° from c": 1.91}, "birefringence_at_long_wavelengths": 0.248, "birefringence_at_589_nm": 0.288, "abbe_number": 23, "onset_of_direct_absorption_at_1_per_μm_eV": 4.19, "onset_above_band_gap_eV": 0.04, "onset_of_direct_absorption_at_10_per_μm_eV": 4.32, "direct_absorption_at_589_nm_per_μm": 0, "efficiency_of_an_ideal_solar_cell_0.5_μm_thick_by_direct_absorption_percent": 0.0}, "structure": {"cell": {"a": 7.164, "b": 8.573, "c": 13.986, "beta": 116.74}, "sites": [["C", "4e", -0.0006, 0.2134, 0.1014], ["C", "4e", 0.0558, 0.0216, 0.6602], ["C", "4e", 0.1206, 0.3229, 0.1757], ["C", "4e", 0.1871, 0.7562, 0.4868], ["C", "4e", 0.246, 0.5904, 0.9978], ["H", "4e", 0.0495, 0.0927, 0.1128], ["H", "4e", 0.1386, 0.7117, 0.2018], ["H", "4e", 0.1755, 0.132, 0.4364], ["H", "4e", 0.2628, 0.2114, 0.7446], ["H", "4e", 0.2832, 0.6706, 0.5448], ["H", "4e", 0.3409, -0.0008, 0.8717], ["H", "4e", 0.3873, 0.5443, 0.0628], ["H", "4e", 0.4141, 0.6792, 0.3463], ["H", "4e", 0.4614, 0.5208, 0.2886], ["N", "4e", 0.1238, 0.0162, 0.4261], ["N", "4e", 0.1563, 0.5982, 0.2271], ["N", "4e", 0.3552, 0.5714, 0.3134], ["Cl", "4e", 0.2742, 0.1483, 0.9629], ["Cl", "4e", 0.3516, 0.5725, 0.7677]], "relaxed_in": "r²SCAN+rVV10", "starting_structure": "a measured one from the Crystallography Open Database"}, "ground_state": {"method": "r²SCAN+rVV10", "program": "dft", "energy_above_hull_meV_per_atom": 229, "magnetic_order": "none"}, "notes_on_the_results": {"notes": ["Every transition is moved up by 0.85 eV, which makes the least direct gap 4.15 eV, as in HSE06. That is also its band gap.", "The transition across r²SCAN+rVV10's least direct gap, at Γ, is weak: its Kane energy 2|p|²/m is 0.02 eV, as a mean over polarisations. The first transition at that point whose mean Kane energy is 1 eV or more lies 0.20 eV higher.", "Some polarisation reaches 1 per μm at 4.18 eV, and at 4.33 eV all of them do, a spread of 0.15 eV. The first polarisation lies at 41° from a and the last at 26° from c, 77° apart.", "Up to 11 eV, the mean ε₂, smoothed by 0.1 eV, has 6 peaks, of which the lowest in energy and the most prominent are 3.7 at 4.5 eV, 2.4 at 5.4 eV, 2.7 at 6.6 eV and 2.3 at 7.5 eV.", "The remaining notes are on the crystal's structure and ground state.", "Another structure of this formula, a measured one (COD 2220627) in space group P2_1/c too, made of separate Cl and C₅H₉N₃ groups whose atoms are bonded differently, lies 76 meV per atom below the crystal."]}, "run_times": {"this_property": ["HSE06 single point with band energies (76 atoms, 8 k-points, bands at 4 k-points): 47 s on 32 vCPUs (Intel Xeon).", "r²SCAN+rVV10 single point with independent-particle optics (76 atoms, 24 k-points, 12-point k-mesh for the optics, 301 bands, k·p interpolation between the k-points): 2.4 min on 16 vCPUs (Intel Xeon).", "r²SCAN+rVV10 single point with independent-particle optics (76 atoms, 24 k-points, 1 k-point for the optics, 107 empty bands): 22 s on 16 vCPUs (AMD EPYC).", "Together these used 69 vCPU-minutes."]}}